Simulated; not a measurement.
{"formula": "BiSnO2F", "space_group": "P2_1/m", "property": "electric field gradients and quadrupole couplings", "method": {"name": "r²SCAN", "program": "dft", "known_error": "In our tests on 74 crystals, 83 quadrupole couplings of various elements lay typically 10% from the measured ones, and within 25% four times in five, though small ones can be far off."}, "notes": ["The gradients are for atoms at rest. Vzz is the tensor's principal value of largest size. A coupling is the size of eQVzz/h, for the isotope's tabulated quadrupole moment Q (Stone, IAEA, INDC(NDS)-0833, 2021, and for Bi arXiv:2503.19488). A site's number counts its element's sites in the structure's order. The gradients are calculated with harder PAW data than usual, which can change the gradients at elements other than Bi by about a tenth.", "Spin–orbit coupling is left out, which can move the gradients at and beside Bi and Sn. In our tests it moved some heavy elements' by next to nothing, and Bi's in Bi₂Se₃ by over half.", "The remaining notes are on the crystal's structure and ground state.", "With spin–orbit coupling a gap in r²SCAN is usually too narrow, so it needn't be nearer the real one than the gap without."], "caution": "The crystal's structure or ground state is in some doubt; see the notes after the results.", "structure": {"cell": {"a": 5.821, "b": 3.78, "c": 10.124, "beta": 130.1}, "sites": [["Bi", "2e", 0.1598, 0.25, 0.3802], ["Sn", "2e", 0.6696, 0.25, 0.8677], ["O", "2e", 0.1197, 0.25, 0.1202], ["O", "2e", 0.6187, 0.25, 0.6297], ["F", "2e", 0.81, 0.25, 0.4586]], "relaxed_in": "r²SCAN", "starting_structure": "a calculated one from the Alexandria database"}, "values": {"sites": {"Bi": {"Vzz_1e21_V_per_m2": -41.9, "asymmetry": 0.26, "Vzz_axis": "at 13° to its shortest bond (to O)", "isotope": "209Bi", "quadrupole_coupling_size_MHz": 428, "highest_NQR_line_MHz": 70.9}, "Sn": {"Vzz_1e21_V_per_m2": -23.5, "asymmetry": 0.04}, "O1": {"Vzz_1e21_V_per_m2": -1.98, "asymmetry": 0.14, "isotope": "17O", "quadrupole_coupling_size_MHz": 1.23, "highest_NQR_line_MHz": 0.367}, "O2": {"Vzz_1e21_V_per_m2": 2.94, "asymmetry": 0.01, "isotope": "17O", "quadrupole_coupling_size_MHz": 1.82, "highest_NQR_line_MHz": 0.545}, "F": {"Vzz_1e21_V_per_m2": -3.97, "asymmetry": 0.28}}}, "ground_state": {"method": "r²SCAN", "program": "dft", "energy_above_hull_meV_per_atom": 152, "magnetic_order": "none"}, "notes_on_the_results": {"notes": ["By Löwdin's projections, Bi's p orbital along the axis of Vzz holds 0.61 electrons, and the two across it 0.49 each on average. These counts move charge from anions to cations, so they compare only between sites with like neighbours, and to about 0.03 electron. In our tests an imbalance of under 0.2 electron followed the gradient poorly.", "The remaining notes are on the crystal's structure and ground state.", "The crystal's relaxation moved far from the starting structure.", "Without spin–orbit coupling, a wide gap in r²SCAN of an oxide of Bi is typically within about 10% of the measured edge of absorption."]}, "run_times": {"this_property": ["r²SCAN single point with electric field gradients (10 atoms, 240 k-points, 800 eV cutoff): 41 s on 4 vCPUs (AMD EPYC).", "r²SCAN single point (10 atoms, 240 k-points): 16 s on 4 vCPUs (AMD EPYC).", "Together these used 3.8 vCPU-minutes."]}}